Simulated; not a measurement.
{"formula": "BaMg4Au2", "space_group": "P4_2/mnm", "property": "plasma frequency and Fermi velocity", "method": {"name": "r²SCAN", "program": "The DFT code and BoltzTraP2 26.3.1", "known_error": "In our tests on 28 metals, its plasma frequencies missed the measured ones by 13% in the median and were mostly too high, most of all in the magnets Fe and FeSn, at 1.7 and 2.6 times the measured."}, "notes": ["BoltzTraP2 interpolated the bands from 2706 irreducible k-points. The sums over the Fermi surface are at 300 K, without spin–orbit coupling. The plasma frequency is Drude's, unscreened. All electrons are taken to have one mean free path λ, which isn't calculated. Correlations that make electrons heavier are left out."], "values": {"plasma_frequency_eV": 4.11, "rms_fermi_velocity_1e5_m_per_s": 5.9, "resistivity_times_mean_free_path_1e-16_ohm_m2": 19.2, "lowest_plasma_frequency_eV": 3.51, "highest_plasma_frequency_eV": 5.09, "resistivity_times_mean_free_path_along_best_axis_1e-16_ohm_m2": 14.5, "resistivity_times_mean_free_path_along_worst_axis_1e-16_ohm_m2": 22.8}, "structure": {"cell": {"a": 8.643, "c": 4.482}, "sites": [["Ba", "2a", 0, 0, 0], ["Mg", "8i", 0.1601, 0.5869, 0], ["Au", "4f", 0.2792, 0.2792, 0]], "relaxed_in": "r²SCAN", "starting_structure": "a calculated one, made by putting other elements into a structure from the Materials Project or the Crystallography Open Database and relaxing it with the learned potential PET-OMat"}, "ground_state": {"method": "r²SCAN", "program": "dft", "energy_above_hull_meV_per_atom": 0, "magnetic_order": "none"}, "notes_on_the_results": {"notes": ["The plasma frequency is 3.51 eV in the ab plane and 5.09 along c, with a root mean square of 4.11. On their own k-mesh, these sums have 0.44 states per eV and atom at the Fermi level.", "The resistivity times λ is 22.8 × 10⁻¹⁶ Ω m² in the ab plane and 14.5 along c, with a harmonic mean of 19.2."]}, "run_times": {"this_property": ["r²SCAN single point with band energies, 13 runs (14 atoms, 160 k-points): from 11 s (bands at 36 k-points) to 52 s (bands at 1,044 k-points) on 16 vCPUs, summing to 6.2 min.", "BoltzTraP2, band interpolation and Boltzmann transport, 6 runs (14 atoms, 8 bands): from 6 s (36 irreducible k-points) to 59 s (2,706 irreducible k-points) on 4 vCPUs (AMD EPYC), summing to 1.7 min.", "Together these used 1.8 vCPU-hours."]}}